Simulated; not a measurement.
{"formula": "Zr2MoIn", "space_group": "P4/mmm", "property": "optical response and colour of a metal", "method": {"name": "r²SCAN", "program": "dft", "known_error": "In our tests on 21 metals, its reflectance near 633 nm missed the measured one by 4 percentage points in the median, but by 19 to 28 in copper, TiN and AuAl₂, and in an earlier test by 38 in VN."}, "notes": ["The spectrum is that of independent particles, without local fields or spin–orbit coupling. The free electrons' damping isn't calculated, but taken as 0.1 eV. The transitions between bands are smeared by 0.1 eV, and their lifetimes, which would smooth peaks and dips, are left out.", "A reflectance is a flat surface's at normal incidence, and the colour is that of its mirror reflection in daylight. They and ε are means over polarisations. The film is free-standing and has that mean ε, and the sunlight is AM1.5G. The sphere is far smaller than the wavelength, and a value for a range is a mean over photon energy. The dip is the lowest clear local minimum from 390 to 750 nm, and its place is only rough.", "The lowest plasmon is taken as the first energy at which ε₁ rises through zero with an ε₂ under 2, or under 5 if that zero is sharp. The strongest peak of energy loss can lie far higher. Over 8 eV ε₁ often grazes zero, so the plasmon can be many eV wide, and another zero could have counted. Its energy hasn't been tested against measurement."], "structure": {"cell": {"a": 3.483, "c": 6.745}, "sites": [["Zr", "2g", 0, 0, 0.2253], ["Mo", "1c", 0.5, 0.5, 0], ["In", "1d", 0.5, 0.5, 0.5]], "relaxed_in": "r²SCAN", "starting_structure": "a calculated one, made by putting other elements into a structure from the Materials Project or the Crystallography Open Database and relaxing it with the learned potential PET-OMat"}, "values": {"unscreened_plasma_energy_of_free_electrons_eV": 3.89, "least_unscreened_plasma_energy_over_polarisations_eV": 3.29, "polarisation_of_plasmon_and_onset": "across c", "lowest_plasmon_eV": 16.09, "interband_onset_eV": null, "reflectance_percent": {"450 nm": 59, "550 nm": 51, "633 nm": 50, "650 nm": 50}, "permittivity_at_633_nm": {"ε1": 12, "ε2": 21}, "dip_in_reflectance": {"wavelength_nm": 660, "reflectance_percent": 50}, "interband_ε2": {"0.5 eV": 33, "0.75 eV": 32, "1 eV": 26, "1.25 eV": 21, "1.5 eV": 22, "2 eV": 22, "3 eV": 25, "5 eV": 11}, "colour_CIELAB": {"L*": 77, "a*": 2, "b*": -6, "C*": 7}, "sunlight_absorbed_by_an_opaque_piece_percent": 46, "daylight_through_a_10_nm_film_percent": 19, "width_of_hyperbolic_range_eV": 0.0, "absorption_of_a_small_sphere_in_water_um2_per_um3": {"400 to 700 nm": 8.4, "700 to 1350 nm": 4.6}, "mean_interband_ε2_from_800_to_2500_nm": 27}, "ground_state": {"method": "r²SCAN", "program": "dft", "energy_above_hull_meV_per_atom": 9, "magnetic_order": "none"}, "notes_on_the_results": {"notes": ["The free electrons' plasma energy is 3.89 eV (4.1 across c and 3.3 along c). The plasmon is given for light polarised across c, where the crystal conducts best. That polarisation's ε₁ first rises through zero at 0.83 eV, but with an ε₂ of 32 that is too damped to count as a plasmon. The lowest zero that is sharp, or has little loss, is the plasmon at 16.09 eV.", "Up to 8 eV, the mean ε₂ of the transitions between bands has local peaks of 33 at 0.6 eV and 31 at 2.7 eV. For light polarised across c, the ε₂ of the transitions between bands is already over 1 at 0.3 eV, the lowest energy that is looked at, so no onset is given. A clear window, in which it stays under 1 just above the plasmon, is looked for only where the plasmon lies under 5 eV.", "The absorption of a small sphere of it in water has no strong, clear peak between 0.5 and 5 eV, but rises to 47 μm² per μm³ by 5 eV. The sphere's plasmon needs ε₁ near −3.5 and a small ε₂.", "From 0.49 eV to 0.82 eV, ε₁ is negative for one polarisation and positive for another, and that is the widest of several such stretches. But to count as hyperbolic it has to be larger in size than ε₂ in both, and no such range is 0.05 eV wide. Within that stretch it comes nearest at 0.57 eV, where ε is −18 + 49i across c and 11 + 30i along c."]}, "run_times": {"this_property": ["r²SCAN single point with independent-particle optics (4 atoms, 810 k-points, 405-point k-mesh for the optics, 66 bands, k·p interpolation between the k-points): 36 s on 4 vCPUs (AMD EPYC)."]}}